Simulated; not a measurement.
{"formula": "AlSbO4", "space_group": "I4_1md", "property": "band gap under pressure", "method": {"name": "r²SCAN, from cells of slightly less and more volume with the shape and atoms relaxed, at 0 K", "program": "dft", "known_error": "In our tests of r²SCAN on nine mostly stiff crystals without moments, the gap's dE/d ln V was on average 1.0 eV from the measured one and its dE/dP 7 meV per GPa, though a soft crystal's error per GPa can be many times that."}, "notes": ["The slopes leave out spin–orbit coupling, which can change them.", "The remaining notes are on the crystal's structure and ground state.", "The gap in r²SCAN is typically 20 to 30% too narrow, by our tests."], "structure": {"cell": {"a": 6.418, "c": 5.952}, "sites": [["Al", "4a", 0, 0, 0], ["Sb", "4a", 0, 0, 0.4858], ["O", "8b", 0, 0.1903, 0.75], ["O", "8b", 0, 0.1986, 0.2375]], "relaxed_in": "r²SCAN", "starting_structure": "a calculated one from the Open Quantum Materials Database"}, "values": {"gap_slope_with_pressure_meV_per_GPa": 45.0, "gap_slope_with_log_volume_eV": -9.87, "least_direct_gap_slope_with_log_volume_eV": -9.87, "hydrostatic_bulk_modulus_GPa": 219}, "ground_state": {"method": "r²SCAN", "program": "dft", "energy_above_hull_meV_per_atom": 0, "band_gap_eV": 2.35, "band_gap_with_spin_orbit_eV": 2.36, "magnetic_order": "none"}, "notes_on_the_results": {"notes": ["With 2% less and more volume (steps of 0.02 in ln V), and the shape and atoms relaxed, the pressure changes by +4.60 and −4.17 GPa, which is a bulk modulus of 219 GPa. Each 1% of volume changes a by 0.39% and c by 0.21%.", "The r²SCAN gap changes by +202 meV when squeezed and by −193 meV when stretched, so dE/d ln V is −9.87 eV and dE/dP is 45.0 meV per GPa.", "The gap stays direct, so the least direct gap has nearly the same slope."]}, "run_times": {"this_property": ["r²SCAN relaxation in a fixed cell, 5 runs (12 atoms, 7×7×7 k-mesh): from 7 s (1 step) to 15 s (4 steps) on 16 vCPUs (AMD EPYC), summing to 59 s.", "r²SCAN single point with band energies, 3 runs (12 atoms, 72 k-points, bands at 36 k-points): 9 to 10 s each on 4 vCPUs (AMD EPYC), summing to 29 s.", "Together these used 18 vCPU-minutes."]}}